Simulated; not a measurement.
{"formula": "C16H21NOTi", "space_group": "P-1", "property": "relaxed structure and formation energy", "method": {"name": "r²SCAN+rVV10", "program": "dft", "known_error": "On molecular and organic crystals with hydrogen in our tests, none with a Hubbard U, it put 14 formation energies 0.1 eV per atom below their measured enthalpies, and made volumes 5% too small, on average. Its competing phases and elements may have used any of our builds. Put on one zero, their energies agreed within 0.13 meV per atom in nine of ten, but about one magnetic run in fifty ended in another state."}, "notes": ["The hull is built from a list of measured and predicted phases of these elements, in the same method. Most of those were relaxed by a learned potential and then loosely by DFT, which in a few left the potential's cell as it was.", "In our tests the cohesive energies of 22 transition metals missed by 0.4 eV per atom on average, and a compound carries its elements' errors in proportion.", "The formation energy leaves out zero-point energy, which matters with so much hydrogen.", "The cohesive energy is relative to free atoms, and not to free molecules.", "An organic compound can lie far above the hull and still keep, since its bonds change only over high barriers.", "The groups are judged by their atoms' distances, and leave out bonds to metals.", "A label such as H1 counts that element's sites, in the structure's order.", "Our list of phases has no other structure of this formula, so none was compared.", "In a crystal of molecules, the gap in r²SCAN+rVV10 was typically 35 to 45% narrower than by G₀W₀ in our tests."], "values": {"formation_energy_eV_per_atom": -0.118, "energy_above_hull_meV_per_atom": 235, "cohesive_energy_eV_per_atom": 4.74, "band_gap_eV": 2.6, "gap_is_direct": true, "least_direct_gap_eV": 2.6, "density_g_per_cm3": 1.39, "volume_Å3_per_atom": 8.72, "magnetic_order": "none", "covalent_groups_of_non_metals_per_formula_unit": {"C14H15NO": 1, "CH3": 2}, "dimensions_of_bonding": 0, "is_polar": false, "nearest_neighbours_Å": {"H–C": 1.08, "N–C": 1.36, "C–C": 1.38, "C–O": 1.38, "N–Ti": 1.99}, "neighbours": {"N": "2 C at 1.36 and 1.46 Å (123° apart) and 1 Ti at 1.99 Å", "H1, H2, H3, H4, H5, H6, H7, H8, H9, H10, H11, H12, H13, H14, H15, H16, H17, H18, H19, H20 and H21": "1 C at 1.08 to 1.10 Å", "Ti": "1 N at 1.99 Å, 7 C at 2.12 to 2.44 Å and 1 O at 2.31 Å [1 more C at 2.82 Å]", "C1": "1 O at 1.38 Å and 2 C at 1.38 and 1.41 Å", "C2": "1 H at 1.10 Å, 1 N at 1.46 Å and 2 C at 1.52 Å", "C3, C10, C11 and C14": "1 H at 1.08 Å and 2 C at 1.38 to 1.40 Å (C–C–C 118 to 121°)", "C4": "1 N at 1.36 Å and 2 C at 1.40 and 1.41 Å", "C5": "3 C (2 at 1.42 and 1 at 1.52 Å) and 1 Ti at 2.31 Å", "C6": "3 H at 1.09 Å and 1 C at 1.52 Å", "C7, C8, C13 and C15": "1 H at 1.08 Å, 2 C at 1.41 to 1.42 Å (C–C–C 108°) and 1 Ti at 2.33 to 2.44 Å", "C9": "3 H at 1.09 Å and 1 O at 1.44 Å", "C12 and C16": "3 H at 1.09 to 1.10 Å and 1 Ti at 2.12 to 2.13 Å", "O": "2 C at 1.38 and 1.44 Å (117° apart) and 1 Ti at 2.31 Å"}, "lowest_mixture_of_other_formulas": [{"formula": "CH4", "space_group": "I-43m", "share_of_atoms": 0.615, "formation_energy_eV_per_atom": -0.258, "structure_is_from": "the Materials Project"}, {"formula": "C", "share_of_atoms": 0.277}, {"formula": "NH3", "space_group": "P2_13", "share_of_atoms": 0.044, "formation_energy_eV_per_atom": -0.365, "structure_is_from": "the Materials Project"}, {"formula": "TiO2", "space_group": "Pbcn", "share_of_atoms": 0.037, "formation_energy_eV_per_atom": -3.38, "structure_is_from": "the Materials Project"}, {"formula": "Ti9N10", "space_group": "P-1", "share_of_atoms": 0.026, "formation_energy_eV_per_atom": -1.958, "structure_is_from": "our own calculations"}], "energy_above_that_mixture_meV_per_atom": 235}, "structure": {"cell": {"a": 8.8, "b": 8.897, "c": 10.054, "alpha": 112.43, "beta": 91.08, "gamma": 104.85}, "sites": [["N", "2i", 0.0136, 0.0223, 0.2794], ["H", "2i", 0.0217, 0.7061, 0.4807], ["H", "2i", 0.0166, 0.5214, 0.8197], ["H", "2i", 0.0972, 0.1641, 0.0281], ["H", "2i", 0.1544, 0.6516, 0.5772], ["H", "2i", 0.1353, 0.8763, 0.8071], ["H", "2i", 0.2112, 0.8477, 0.5584], ["H", "2i", 0.2399, 0.6055, 0.1227], ["H", "2i", 0.2222, 0.6282, 0.3062], ["H", "2i", 0.2348, 0.3903, 0.4939], ["H", "2i", 0.1948, 0.8181, -0.0052], ["H", "2i", 0.3098, 0.6093, 0.847], ["H", "2i", 0.3141, 0.0972, 0.7546], ["H", "2i", 0.3798, 0.0218, 0.4647], ["H", "2i", 0.3485, -0.0203, -0.0262], ["H", "2i", 0.3769, 0.775, 0.2703], ["H", "2i", 0.4134, 0.2883, 0.0783], ["H", "2i", 0.39, 0.8695, 0.0778], ["H", "2i", 0.4553, 0.2423, 0.509], ["H", "2i", 0.4575, 0.398, 0.8156], ["H", "2i", 0.4994, 0.4281, 0.366], ["H", "2i", 0.5175, 0.0963, 0.3608], ["Ti", "2i", 0.2416, 0.0769, 0.2509], ["C", "2i", 0.0024, 0.2602, 0.7698], ["C", "2i", 0.046, 0.8369, 0.7136], ["C", "2i", 0.0809, 0.4285, 0.8045], ["C", "2i", 0.0828, 0.1366, 0.7504], ["C", "2i", 0.1077, 0.2745, 0.2688], ["C", "2i", 0.1124, 0.7558, 0.5742], ["C", "2i", 0.1674, 0.2367, 0.1335], ["C", "2i", 0.2395, 0.3572, 0.3791], ["C", "2i", 0.2551, 0.6955, 0.2357], ["C", "2i", 0.247, 0.4774, 0.8196], ["C", "2i", 0.2487, 0.1889, 0.7678], ["C", "2i", 0.3018, 0.9237, 0.0492], ["C", "2i", 0.3345, 0.299, 0.1602], ["C", "2i", 0.3291, 0.3584, 0.8021], ["C", "2i", 0.3793, 0.3725, 0.3115], ["C", "2i", 0.4154, 0.1176, 0.4197], ["O", "2i", 0.1599, 0.8088, 0.2508]], "relaxed_in": "r²SCAN+rVV10", "before_relaxation": {"source": "a measured one from the Crystallography Open Database", "space_group": "P-1", "cell": {"a": 8.889, "b": 8.988, "c": 10.515, "alpha": 111.86, "beta": 94.71, "gamma": 104.14}, "sites": [["N", "2i", 0.0026, 0.0157, 0.265], ["H", "2i", 0.034, 0.7453, 0.5073], ["H", "2i", 0.0349, 0.5071, 0.8154], ["H", "2i", 0.0871, 0.1786, 0.05], ["H", "2i", 0.1402, 0.6671, 0.5792], ["H", "2i", 0.142, 0.8742, 0.8041], ["H", "2i", 0.2117, 0.8524, 0.5868], ["H", "2i", 0.2199, 0.6077, 0.1423], ["H", "2i", 0.2196, 0.6425, 0.303], ["H", "2i", 0.2275, 0.3932, 0.4745], ["H", "2i", 0.229, 0.8355, 0.0158], ["H", "2i", 0.3121, 0.5912, 0.848], ["H", "2i", 0.3167, 0.1179, 0.7785], ["H", "2i", 0.3337, 0.0734, 0.493], ["H", "2i", 0.3374, 0.0079, 0.0187], ["H", "2i", 0.356, 0.7589, 0.2616], ["H", "2i", 0.3846, 0.2962, 0.1063], ["H", "2i", 0.4066, 0.9149, 0.1023], ["H", "2i", 0.4412, 0.2406, 0.4866], ["H", "2i", 0.4507, 0.3988, 0.8317], ["H", "2i", 0.4708, 0.4258, 0.3676], ["H", "2i", 0.4724, 0.0645, 0.4051], ["Ti", "2i", 0.2303, 0.078, 0.2538], ["C", "2i", 0.0136, 0.2627, 0.7764], ["C", "2i", 0.0574, 0.8423, 0.7218], ["C", "2i", 0.0919, 0.4284, 0.8075], ["C", "2i", 0.0938, 0.1423, 0.7635], ["C", "2i", 0.0946, 0.271, 0.2681], ["C", "2i", 0.116, 0.7704, 0.5868], ["C", "2i", 0.1507, 0.236, 0.141], ["C", "2i", 0.2288, 0.3553, 0.3775], ["C", "2i", 0.2437, 0.6949, 0.2375], ["C", "2i", 0.2562, 0.4778, 0.8273], ["C", "2i", 0.2588, 0.1957, 0.7853], ["C", "2i", 0.3119, 0.9404, 0.0732], ["C", "2i", 0.317, 0.3009, 0.1723], ["C", "2i", 0.3385, 0.3632, 0.817], ["C", "2i", 0.3648, 0.3734, 0.3177], ["C", "2i", 0.3911, 0.1198, 0.434], ["O", "2i", 0.1486, 0.8069, 0.2456]]}}, "measured": ["Measured at 198 K: a = 8.889 Å, b = 8.988 Å, c = 10.515 Å, α = 111.86°, β = 94.71° and γ = 104.14° (Wang et al., Organometallics, 2005; COD 4076094). The relaxed volume is 6.0% smaller. In the measured cell, the relaxed fractional coordinates put every atom but H within 0.28 Å of its measured place, and every H within 0.73 Å. A measured place of H is often rough, above all where it was found with X-rays, which hardly see H and put it too near the atom that it is bonded to."], "notes_on_the_results": {"notes": ["DFT reaches this structure both by itself and after a learned potential has taken the relaxation's first steps. No distortion of lower symmetry was looked for, except any that an order of spins or orbitals brings, so the crystal may be unstable against one.", "Its volume ends 6% smaller than in the measured structure from which it began. The calculation leaves out thermal and zero-point expansion.", "The strongest bonds, judged by their lengths, form separate TiC₁₆ONH₂₁ groups, and the shortest contact between those is H–H at 2.22 Å. Between atoms other than H it is C–O at 3.48 Å.", "The formation energy is relative to N₂ molecules, H₂ molecules, ω-Ti (lower in r²SCAN+rVV10 than its usual form), graphite and O₂ molecules.", "The TiO₂ in the mixture lies 9 meV per atom below its usual form, which is in space group P4_2/mnm (COD 9001681).", "No moments survive from a start with parallel spins.", "The band gap is direct, at the zone-boundary point k = (0.5, −0.5, 0.5). The conduction bands are as low at a point near k = (0.31, −0.3, 0.52), to within 0.01 eV. Here k is in the reciprocal axes of the conventional cell."]}, "run_times": {"relaxation_and_ground_state": ["The learned potential PET-MAD, first guess at the structure, which DFT may not use (80 atoms): 68 s on 4 vCPUs (AMD EPYC).", "r²SCAN+rVV10 single point, 2 runs (80 atoms, spin-polarised): 38 s (18 k-points) and 43 s (12 k-points) on 16 vCPUs (Intel Xeon).", "r²SCAN+rVV10 relaxation, 5 runs (80 atoms): from 9 s (18 k-points, 2 steps) to 2.9 min (12 k-points, 21 steps) on 16 vCPUs, summing to 5.3 min.", "r²SCAN+rVV10 single point with band energies, 3 runs (80 atoms, 18 k-points): from 27 s (bands at 46 k-points) to 47 s (bands at 70 k-points) on 16 vCPUs, summing to 1.8 min.", "Together these used 2.3 vCPU-hours."]}}